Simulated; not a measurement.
{"formula": "Rh2InTe", "space_group": "P2_1/c", "property": "electric field gradients and quadrupole couplings", "method": {"name": "r²SCAN", "program": "dft", "known_error": "In our tests on 74 crystals, 83 quadrupole couplings of various elements lay typically 10% from the measured ones, and within 25% four times in five, though small ones can be far off."}, "notes": ["The gradients are for atoms at rest. Vzz is the tensor's principal value of largest size. A coupling is the size of eQVzz/h, for the isotope's tabulated quadrupole moment Q (Stone, IAEA, INDC(NDS)-0833, 2021). A site's number counts its element's sites in the structure's order.", "Spin–orbit coupling is left out, which can move the gradients at and beside In and Te. In our tests it moved some heavy elements' by next to nothing, and Bi's in Bi₂Se₃ by over half."], "caution": "Some of these results are doubtful; see the notes after them.", "structure": {"cell": {"a": 7.933, "b": 6.531, "c": 5.833, "beta": 90.16}, "sites": [["Rh", "4e", 0.1063, 0.2084, 0.0086], ["Rh", "4e", 0.3595, 0.704, 0.4934], ["In", "4e", 0.382, 0.1029, 0.2939], ["Te", "4e", 0.1367, 0.5762, 0.1995]], "relaxed_in": "r²SCAN", "starting_structure": "a calculated one from the Alexandria database"}, "values": {"sites": {"Rh1": {"Vzz_1e21_V_per_m2": 1.32, "asymmetry": 0.59}, "Rh2": {"Vzz_1e21_V_per_m2": -4.82, "asymmetry": 0.96}, "In": {"Vzz_1e21_V_per_m2": -7.67, "asymmetry": 0.97, "Vzz_axis": "towards a neighbouring Rh", "isotope": "115In", "quadrupole_coupling_size_MHz": 143, "highest_NQR_line_MHz": 22.0}, "Te": {"Vzz_1e21_V_per_m2": -10.8, "asymmetry": 0.34}}}, "ground_state": {"method": "r²SCAN", "program": "dft", "energy_above_hull_meV_per_atom": 43, "magnetic_order": "none"}, "notes_on_the_results": {"notes": ["By Löwdin's projections, In's p orbital along the axis of Vzz holds 0.72 electrons, and the two across it 0.64 each on average. These counts move charge from anions to cations, so they compare only between sites with like neighbours, and to about 0.03 electron. In our tests an imbalance of under 0.2 electron followed the gradient poorly.", "At Rh1, Rh2 and Te, a coarser mesh of k-points may change the gradient by up to a quarter, or by 0.04 × 10²¹ V/m² where it is small.", "Where the asymmetry is near 1, Vzz's sign and axis say little."]}, "run_times": {"this_property": ["r²SCAN single point with electric field gradients, 2 runs (16 atoms): 22 s (280 k-points) and 32 s (600 k-points) on 16 vCPUs (AMD EPYC).", "r²SCAN single point (16 atoms, 280 k-points): 29 s on 16 vCPUs (AMD EPYC).", "Together these used 22 vCPU-minutes."]}}